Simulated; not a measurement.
{"formula": "C16H12CoN2O6", "space_group": "P2_1/c", "property": "orbital make-up of the electronic states", "method": {"name": "r²SCAN+rVV10, with Löwdin's projections of the states", "program": "our DFT code", "known_error": "In our tests on 61 crystals, our DFT code and VASP agreed within 0.05 eV on a centre and 1 point on a share nine times in ten, but another choice of orbitals often changes a share by 10 to 60% of itself, and typically moves a centre by 0.1 eV, or by 0.3 for an early metal's d and 0.7 for a metal's p."}, "notes": ["Our DFT code projects the states on free atoms' orbitals, made orthogonal by Löwdin's method, and our own script averages over energy, so counts and shares are approximate.", "A shell's centre is the mean energy of the middle 80% of its filled states, over all its element's atoms, and its marks are the means around their 10% and 90% points. Its count includes its share of the bonds, so a formally empty shell has one too.", "Energies are from the valence-band top, and states are counted down to −12 eV. A shell may have gaps between its marks, so its centre is a mean and needn't be a level. Weight in a distant band can pull a mark far out, and the centre too.", "The shares of the highest filled and the lowest empty state are means over any states that are degenerate with them. Those within 0.3 eV can differ, since a flatter band nearby can outweigh that state.", "The rest of the states lies in shells that aren't named, such as most elements' outer s, or in no orbital, as between the atoms. Most metals' empty p shells aren't projected on, so their neighbours' counts and shares take in part of that weight.", "The remaining notes are on the crystal's structure and ground state.", "Without a U, the gap in r²SCAN+rVV10 of a compound with moments on an open d shell can be several times too narrow.", "r²SCAN+rVV10 can choose the wrong magnetic order, or give one to a crystal that really has none."], "caution": "Some of these results are doubtful; see the notes after them.", "structure": {"cell": {"a": 15.193, "b": 6.618, "c": 7.222, "beta": 95.13}, "sites": [["N", "4e", 0.4655, 0.2153, 0.7874], ["H", "4e", 0.0293, 0.1425, 0.3968], ["H", "4e", 0.0706, 0.1297, 0.6039], ["H", "4e", 0.2063, 0.0893, 0.9001], ["H", "4e", 0.2235, 0.0544, 0.3687], ["H", "4e", 0.36, 0.1031, 0.0562], ["H", "4e", 0.376, 0.043, 0.5314], ["Co", "2a", 0, 0, 0], ["C", "4e", 0.1175, 0.7437, 0.2723], ["C", "4e", 0.207, 0.7334, 0.3732], ["C", "4e", 0.2446, 0.5474, 0.4266], ["C", "4e", 0.2541, 0.588, 0.9111], ["C", "4e", 0.3293, 0.539, 0.5137], ["C", "4e", 0.3385, 0.5937, 0.0003], ["C", "4e", 0.3763, 0.7191, 0.5498], ["C", "4e", 0.4636, 0.7144, 0.6394], ["O", "4e", 0.0617, 0.2198, 0.4967], ["O", "4e", 0.0677, 0.5867, 0.2667], ["O", "4e", 0.0949, 0.5922, 0.6955]], "relaxed_in": "r²SCAN+rVV10", "starting_structure": "a measured one from the Crystallography Open Database"}, "values": {"filled_shells": {"N 2p": {"electrons_per_atom": 3.5, "centre_eV": -3.85, "lower_mark_eV": -5.1, "upper_mark_eV": -2.4}, "H 1s": {"electrons_per_atom": 0.6, "centre_eV": -7.0, "lower_mark_eV": -10.3, "upper_mark_eV": -3.9}, "Co 3d": {"electrons_per_atom": 7.2, "centre_eV": -1.88, "lower_mark_eV": -5.2, "upper_mark_eV": -0.1}, "C 2p": {"electrons_per_atom": 2.5, "centre_eV": -5.45, "lower_mark_eV": -9.6, "upper_mark_eV": -1.9}, "O 2p": {"electrons_per_atom": 4.8, "centre_eV": -5.09, "lower_mark_eV": -9.0, "upper_mark_eV": -2.2}}, "shares_within_0.3_eV_of_the_valence_band_top_percent": {"Co 3d": 90, "O 2p": 7, "C 2p": 2, "the rest": 1}, "shares_within_0.3_eV_of_the_conduction_band_bottom_percent": {"Co 3d": 70, "C 2p": 19, "O 2p": 6, "N 2p": 2, "the rest": 2}, "shares_of_the_highest_filled_state_percent": {"Co 3d": 86, "O 2p": 12, "C 2p": 1, "the rest": 1}, "shares_of_the_lowest_empty_state_percent": {"Co 3d": 73, "C 2p": 19, "O 2p": 4, "N 2p": 2, "the rest": 2}, "other_spins_edge_below_the_valence_band_top_eV": 0.65, "other_spins_edge_above_the_conduction_band_bottom_eV": 0.24, "top_and_bottom_have_opposite_spins": false}, "ground_state": {"method": "r²SCAN+rVV10", "program": "our DFT code", "energy_above_hull_meV_per_atom": 214, "magnetic_order": "ferromagnetic", "kind_of_order_is_decided_in_this_method": false}, "notes_on_the_results": {"notes": ["What a shell has below the lowest energy that is counted, as in the 2s bands of N, O and F, is left out, so its count can be short. That limit may run through a band here, so the marks and centres of H 1s may depend on it.", "The remaining notes are on the crystal's structure and ground state.", "The magnetic order is undecided, since the lowest states are too close to rank with confidence."]}, "run_times": {"this_property": ["Our DFT code, r²SCAN+rVV10 single point with density of states (74 atoms, 48 k-points, 288-point k-mesh for the density of states, spin-polarised): 5.6 min on 16 vCPUs (AMD EPYC)."]}}